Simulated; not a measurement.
{"formula": "CoSc7Cl12", "space_group": "R-3", "property": "effective masses", "method": {"name": "r²SCAN without spin–orbit coupling or phonons, as the bare bands' conductivity masses, averaged over each edge's carriers at 300 K", "program": "The DFT code and BoltzTraP2 26.3.1"}, "notes": ["A carrier's mass is the harmonic mean over directions.", "The distance to the next band is the least at one k-point, among the states within 0.1 eV of the edge.", "A density-of-states mass gives the effective density of states at 300 K, and can lie under the conductivity mass where a band isn't parabolic.", "Coordinates of k are in the reciprocal axes of the conventional cell."], "caution": "Some of these results are doubtful; see the notes after them.", "values": {"electron_mass_mₑ": 22, "electron_masses_by_direction_mₑ": {"in the ab plane": 35, "along c": 12}, "electron_density_of_states_mass_mₑ": 16, "effective_density_of_conduction_states_at_300_K_per_cm3": 1.6e+21, "conduction_bottom_at": "zone-boundary point k = (0.5, 0, 0.5)", "distance_to_the_next_conduction_band_eV": 0.04, "hole_mass_mₑ": 3.8, "hole_masses_by_direction_mₑ": {"in the ab plane": 3.5, "along c": 4.6}, "hole_density_of_states_mass_mₑ": 9.0, "effective_density_of_valence_states_at_300_K_per_cm3": 6.8e+20, "valence_top_at": "near k = (0.33, 0, 0.12)", "distance_to_the_next_valence_band_eV": 0.0}, "structure": {"cell": {"a": 13.233, "c": 9.245}, "sites": [["Co", "3a", 0, 0, 0], ["Sc", "3b", 0, 0, 0.5], ["Sc", "18f", 0.0433, 0.1657, 0.8555], ["Cl", "18f", 0.0215, 0.5857, 0.6557], ["Cl", "18f", 0.047, 0.17, 0.338]], "relaxed_in": "r²SCAN", "starting_structure": "a calculated one from the Materials Project"}, "ground_state": {"method": "r²SCAN", "program": "dft", "energy_above_hull_meV_per_atom": 0, "magnetic_order": "none"}, "notes_on_the_results": {"notes": ["The gap of these bands, 0.23 eV, is well under HSE06's with spin–orbit coupling, 0.65, but HSE06 can overstate the gaps of such compounds, so either may be the nearer.", "The remaining notes are on the crystal's structure and ground state.", "In r²SCAN, a gap as narrow as this crystal's is often half the real one, or less."], "on_the_method": {"known_error": "We have no test on bands as narrow as its electrons' and holes', whose masses depend strongly on the functional, and whose real carriers often hop as small polarons."}}, "run_times": {"this_property": ["r²SCAN single point with band energies, 6 runs (20 atoms, 4×4×4 k-mesh): from 7 s (bands at 18 k-points) to 40 s (bands at 185 k-points) on 16 vCPUs, summing to 2.4 min.", "r²SCAN single point with band energies (20 atoms, 4×4×4 k-mesh, bands at 1 k-point): 19 s on 4 vCPUs (AMD EPYC).", "BoltzTraP2, band interpolation and Boltzmann transport (20 atoms, 6 bands, 439 irreducible k-points): 10 s on 4 vCPUs (AMD EPYC).", "Together these used 41 vCPU-minutes."]}}